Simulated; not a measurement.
{"step": "(Cp)* → cyclo[CCHCHCHCH]* + H*", "abbreviations": {"Cp": "cyclopentadienyl, C5H5"}, "face": "Rh(100)", "about": "Part of a network of reactions for the thermal atomic layer deposition of Rh on itself. The slab was cut from the crystal at rev-vdW-DF2's lattice (a = 3.811 Å), and is 7.6 Å thick, with its lowest 60% of atoms held. In rev-vdW-DF2 its surface energy is 14% above that of the lowest face that was tried, (111). In rev-vdW-DF2's tests of this slab with Cl, CO and an adatom, a finer k-mesh than the energies' moved an energy of adsorption by up to 0.01 eV (0.6%), a wider cell (where the site was the same) by 0.007 eV (0.4%), and more held layers by 0.02 eV (1.1%), where the percentages are of those energies' mean size.", "method": "Plane-wave PAW DFT in our DFT code. rev-vdW-DF2 made the structures and vibrations, from starts that learned potentials proposed, and r²SCAN+rVV10, optB88-vdW and RPBE are single points on those structures. optB88-vdW is close kin to rev-vdW-DF2, so their agreement shows little, and RPBE has no dispersion, so it binds large fragments too weakly. A star marks what is adsorbed. Each fragment is alone in its cell on a clean face, where a film that grows is crowded and rough. Energies are electronic, with no zero-point energy unless they say so. The slab is Rh80, with its lowest 48 atoms held, in a cell of 1.16 nm² by 25 Å, with a dipole correction. Its k-mesh is 2×2 shifted for structures and 3×3 for energies, which are extrapolated from a Gaussian smearing of 0.2 eV. Each energy had a search for lower electronic states. rev-vdW-DF2's also tested for a magnet, and the other methods have spin only where it found one. Wavenumbers are with the slab held still, so by the reduced mass the stretch of a bond to one of its atoms is too low, by up to about half where that atom is much the lighter. Reactants and products are each at their lowest found, and apart, from runs that aren't among those timed here. Atoms count as bonded within 1.22 times the sum of their covalent radii plus 0.1 Å, and hollows of different stacking aren't told apart.", "search": "The learned potential PET-MAD began 18 scans and 40 guesses with the bonds half made, and refined the lowest, which it also tried at 24 other places. Another learned potential climbed from 32 copies of the lowest tops. DFT tried 3 of the lowest paths, and a lower one may exist. Moves between sites and conformers are taken to be faster than the step. One calculator jumped between all these structures, which is the likely cause of any warning on its trajectory's energy.", "known_errors": ["Against 15 barriers of small molecules on Ru, Rh, Ir and NiAl, derived from measurements (three are those of functionals that match molecular beams, one of them RPBE), the mean absolute error was 0.41 eV (46% of the mean size) in rev-vdW-DF2, 0.50 (55%) in r²SCAN+rVV10, 0.35 (39%) in optB88-vdW and 0.16 (18%) in RPBE. On average rev-vdW-DF2 put the 7 from the gas 0.56 eV (77%) too low, the 5 splittings on the surface 0.29 eV (31%) too low and the 3 recombinations 0.28 eV (22%) too high. In rev-vdW-DF2, 29 differences between them of over 0.2 eV (0.87 on average) were 58% off, and 86% had the right sign. So rev-vdW-DF2 missed our pass mark (0.2 eV and 25%, with differences under 50% off and 85% right in sign). RPBE met it. Trends between faces are barely tested. No measured case had a halogen, a precursor or a large ligand, or was on Mo or a silicide.", "A random 162 steps were searched again on PET-MAD alone, about three times as hard and from another seed. In rev-vdW-DF2 its top was over 0.1 eV lower (about 14% of a typical barrier) in 24, and that much higher in 11. Only 10 of the lower ones were converged saddles that lead to the products, and those were at most 0.5 eV lower.", "As a test of the program alone, VASP made r²SCAN+rVV10 single points on the same structures for 1099 steps of smaller fragments without spin. Its barriers differed from our DFT code's by a mean 0.004 eV (0.6% of their mean size), and by at most 0.03."], "outcome": "The top is a saddle that was converged on DFT's forces, with a negative curvature along its mode. DFT relaxations from its two sides gave the structures before and after it. Those could stop at 0.05 eV/Å, so either may be a shelf and no true minimum.", "top_above_the_reactants_eV": {"rev-vdW-DF2": 1.32, "r²SCAN+rVV10": 1.3, "optB88-vdW": 1.41, "RPBE": 1.39, "range": "0.11 eV, 8% of their mean size (0.11 eV without RPBE)"}, "reaction_energy_eV": {"rev-vdW-DF2": 0.83, "r²SCAN+rVV10": 0.79, "optB88-vdW": 0.85, "RPBE": 0.87, "range": "0.08 eV, 10% of their mean size (0.06 eV without RPBE)", "signs": "agree"}, "rates": {"about": "By transition-state theory, at kT/h over the highest in free energy of the top and the two sides, with no tunnelling, diffusion or count of equivalent paths. Where two fragments meet, a constant is per site, and is to be multiplied by both coverages. The adsorbate's atoms vibrate harmonically on a rigid slab, with imaginary modes and those under 50 cm⁻¹ raised to that, which understates the entropy of what is loosely bound.", "°C": [200, 300, 400], "forward": {"rev-vdW-DF2_zero_point_change_to_the_top_eV": -0.17, "rev-vdW-DF2_prefactor_over_the_top_at_300_°C_per_s": "4.0e+12", "log10_rate_constant_per_s": {"rev-vdW-DF2": [0.3, 2.5, 4.1], "r²SCAN+rVV10": [0.5, 2.7, 4.2], "optB88-vdW": [-0.7, 1.7, 3.4], "RPBE": [-0.4, 1.9, 3.6], "range": [1.2, 1.0, 0.8], "range_without_RPBE": [1.2, 1.0, 0.8]}}, "backward": {"rev-vdW-DF2_zero_point_change_to_the_top_eV": -0.01, "rev-vdW-DF2_prefactor_over_the_top_at_300_°C_per_s": "4.4e+12", "log10_rate_constant_per_s": {"rev-vdW-DF2": [7.5, 8.4, 9.1], "r²SCAN+rVV10": [7.3, 8.3, 9.0], "optB88-vdW": [6.8, 7.9, 8.6], "RPBE": [7.3, 8.2, 8.9], "range": [0.7, 0.5, 0.5], "range_without_RPBE": [0.7, 0.5, 0.5]}}}, "in_rev-vdW-DF2": {"apart": {"(Cp)*": "C to 1 Rh (×5)", "cyclo[CCHCHCHCH]*": "C to 1 Rh (×5)", "H*": "H to 2 Rh"}, "along_the_path": {"before": {"eV_against_the_top_on_the_structures_mesh": -1.28, "parting_C5–H6_Å": 1.09, "bonded": "C to 1 Rh (×5)"}, "top": {"eV_against_the_top_on_the_structures_mesh": 0.0, "parting_C5–H6_Å": 1.68, "bonded": "C to 1 Rh (×3); C to 2 Rh (×2); H to 1 Rh"}, "after": {"eV_against_the_top_on_the_structures_mesh": -0.44, "parting_C5–H6_Å": 2.72, "bonded": "C to 1 Rh (×3); C to 2 Rh (×2); H to 2 Rh"}}, "at_the_top": {"bonds_to_the_slab_Å": {"C1–Rh(s)": [2.12], "C3–Rh(s)": [2.24, 2.38], "C5–Rh(s)": [1.99, 2.21], "H6–Rh(s)": [1.61], "C7–Rh(s)": [2.1], "C9–Rh(s)": [2.32]}, "own_bonds_Å": {"C1–C3": 1.46, "C3–C5": 1.49, "C5–C7": 1.45, "C1–C9": 1.47, "C7–C9": 1.44}, "bader_charge_e": -0.27, "bader_charges_e": {"C1": -0.08, "C3": -0.16, "C5": -0.16, "C7": -0.08, "C9": -0.08}, "work_function_eV": {"clean": 5.37, "with_it": 4.65}, "d_band_centre_of_the_bonded_atoms_when_clean_eV": -1.69, "largest_move_of_a_slab_atom_Å": 0.24, "wavenumbers_cm-1": "774i 115 193 199 266 333 342 423 525 565 721 745 752 770 820 855 915 963 994 1038 1116 1187 1244 1297 1320 1854 2919 3062 3095 3107", "structure_Å": "C1 0.00 0.00 2.14; H2 -0.83 0.42 2.72; C3 0.11 -1.41 1.77; H4 -0.55 -2.17 2.25; C5 1.56 -1.67 1.59; H6 2.15 -3.23 1.79; C7 2.31 -0.58 2.21; H8 3.33 -0.61 2.59; C9 1.37 0.50 2.30; H10 1.60 1.48 2.72; Rh(s) -0.59 -0.09 0.11; Rh(s) -0.61 -2.86 0.02; Rh(s) 2.17 -2.95 0.20; Rh(s) 2.15 -0.06 0.19"}}, "run_times": ["a search for a fragment's poses with the learned potential PET-MAD (90 atoms): 1,056 s on 16 vCPUs (Intel Xeon).", "a search for a step's saddles with the learned potential PET-MAD (90 atoms): 1,017 s on 16 vCPUs (Intel Xeon).", "rev-vdW-DF2 search for a saddle and its ends in our DFT code, with the learned potential PET-MAD choosing the steps, 2 runs (90 atoms): 616 to 873 s each on 16 vCPUs (AMD EPYC, Intel Xeon).", "rev-vdW-DF2 relaxation of a slab in our DFT code (80 atoms): 67 s on 16 vCPUs (Intel Xeon).", "rev-vdW-DF2 single point on a slab in our DFT code, with a search for lower electronic states, 3 runs (80 to 90 atoms): 36 to 676 s each on 16 vCPUs (AMD EPYC).", "r²SCAN+rVV10 single point on a slab in our DFT code, with a search for lower electronic states, 2 runs (80 to 90 atoms): 157 to 384 s each on 16 vCPUs (AMD EPYC, Intel Xeon).", "optB88-vdW single point on a slab in our DFT code, with a search for lower electronic states, 2 runs (80 to 90 atoms): 129 to 185 s each on 16 vCPUs (Intel Xeon).", "RPBE single point on a slab in our DFT code, with a search for lower electronic states, 2 runs (80 to 90 atoms): 52 to 153 s each on 16 vCPUs (AMD EPYC, Intel Xeon).", "searches for saddles and their ends with a learned potential, and not DFT (90 atoms): 17 s on one shared H100.", "rev-vdW-DF2 force constants of an adsorbate by finite differences in our DFT code, 2 runs (90 atoms): 1,193 to 1,344 s each on 16 vCPUs (Intel Xeon)."]}